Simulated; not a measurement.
{"material": "amorphous Ta₃₂Zr₃₁Hf₂₅Si₁₂ oxide", "family": "amorphous high-κ oxides", "design": {"base": "Ta", "second": "Hf", "second_percent": 25, "third": "Zr", "third_percent": 31, "fourth": "Si", "fourth_percent": 12, "nitrogen": 0}, "nominal_atomic_percent": {"Hf": 7.91, "O": 68.35, "Si": 3.8, "Ta": 10.13, "Zr": 9.81}, "method": "One cell of this glass, which learned potentials quenched from the melt and DFT then relaxed. One cell's values scatter about the glass's. Springs kept the hot anions from pairing. So fast a quench leaves more disorder than a real glass has, and the composition may really crystallise or unmix. VASP then calculated the cells in r²SCAN+rVV10 at one k-point, without spin. A learned potential proposes how the ions follow a strain or a field, and directions in which it slides are pinned. That can leave one cell's modulus a fifth too high. The moduli are Voigt's averages, an upper bound. Neighbours are counted within 1.32 times the cation's usual distance to its three nearest anions, and their means are over the cations. The mean bond length averages each kind of bond's median. The formation energy is from the elements' crystals and molecules, with no correction. The electrons' responses are plain r²SCAN's. The spectrum is of independent electrons on a finer mesh, with the empty bands raised by HSE06's shift. Tauc's line is fitted where α is 30,000 to 200,000 per cm, and no gap is given where it ends well below the cells' lowest transitions. The index is at 633 nm, from ε∞ in a finite field, with that spectrum's dispersion.", "check_against_measurements": {"summary": "Against measurements on dense films and bulk glasses of oxides and oxynitrides, this method's mean error, and its root-mean-square error in a change, were: density 1% low and 5% (45 cases); Young's modulus 18% low and 21% (29 cases); index 1% high and 3% (34 cases); dielectric constant κ 3% low and 37% (76 cases); Tauc gap 13% low and 23% (31 cases, and 1 with no value). Over amorphous materials of all sorts, they were 1% high and 2% for 50 bond lengths, and 1% high and 13% for 53 coordination numbers. No formation energy or thermal conductivity was compared.", "properties": {"density": {"bar": "met", "least_change_taken_as_resolved": "12%"}, "Young's modulus": {"bar": "missed, with an error in a change of 21% (23% among films), against a bar of 11% and 64% for predicting no change", "least_change_taken_as_resolved": "26%"}, "refractive index": {"bar": "missed, with an error in a change of 4.1% among films, against a bar of 3.5% and 19% for predicting no change", "least_change_taken_as_resolved": "7%"}, "dielectric constant κ": {"bar": "missed, with an error in a change of 37% (45% among films), against a bar of 15% and 90% for predicting no change", "least_change_taken_as_resolved": "57%"}, "Tauc gap": {"bar": "missed, with an error in a change of 23%, against a bar of 9% and 39% for predicting no change", "least_change_taken_as_resolved": "26%"}, "mean bond length": {"bar": "missed, with an error in a change of 2.7% among films, against a bar of 2% and 22% for predicting no change", "least_change_taken_as_resolved": "4%"}, "mean coordination number": {"bar": "missed, with an error in a change of 13% (15% among films), against a bar of 10% and 69% for predicting no change", "least_change_taken_as_resolved": "17%"}}}, "known_limit": "In the comparison with measurements, five of nine films with much La or Zr had a calculated κ of 1.6 to 1.8 times the measured one, though two of LaLuO₃ had a third too little. So a rise in κ that comes from adding either may not be real.", "atoms_in_the_cell": {"Hf": 8, "O": 67, "Si": 4, "Ta": 10, "Zr": 9}, "density_g_per_cm3": 6.467, "youngs_modulus_gpa": 99.376, "mean_coordination": 5.581, "mean_bond_length_angstrom": 2.002, "formation_energy_ev_per_atom": -3.349, "bulk_modulus_gpa": 88.571, "shear_modulus_gpa": 37.843, "failures": [], "structure_from_the_learned_potential": {"cubic_cell_side_angstrom": 11.056, "positions_angstrom": {"Hf": [[10.848, 3.603, 4.059], [3.588, 8.711, 8.924], [6.267, 9.984, 7.574], [4.736, 3.528, 8.693], [8.312, 4.816, 0.474], [7.752, 2.504, 3.446], [0.221, 5.744, 1.719], [9.3, 8.605, 6.2]], "O": [[6.662, 2.702, 5.12], [6.456, 0.065, 5.994], [4.779, 3.912, 11.027], [6.432, 9.312, 4.194], [5.778, 2.026, 9.517], [7.434, 3.008, 0.03], [5.596, 5.374, 9.226], [7.539, 5.197, 5.087], [1.902, 8.838, 7.652], [4.006, 1.203, 0.386], [3.571, 6.958, 3.054], [9.21, 6.611, 1.323], [2.165, 9.762, 1.061], [1.1, 7.596, 1.986], [2.075, 10.973, 6.17], [4.233, 10.403, 7.895], [5.184, 6.965, 5.643], [9.162, 3.024, 4.986], [3.989, 2.012, 7.482], [2.99, 4.217, 6.263], [1.343, 10.038, 3.928], [3.919, 1.37, 4.757], [4.408, 9.182, 10.749], [7.315, 8.34, 6.911], [9.809, 7.059, 7.754], [9.135, 5.45, 9.815], [0.132, 8.473, 5.488], [5.907, 2.503, 2.4], [9.577, 9.094, 1.994], [5.564, 8.286, 8.576], [7.586, 8.585, 0.368], [10.196, 8.321, 10.605], [0.211, 0.255, 1.157], [7.912, 4.338, 2.457], [4.244, 4.337, 4.024], [9.962, 4.327, 7.467], [1.329, 2.129, 7.728], [0.702, 4.65, 5.477], [3.643, 6.766, 8.341], [1.483, 5.501, 0.19], [8.031, 2.365, 8.064], [10.29, 4.03, 0.783], [6.619, 5.864, 0.52], [4.013, 6.414, 0.06], [10.229, 9.555, 7.846], [2.339, 7.017, 5.55], [2.244, 0.083, 9.571], [10.055, 5.342, 3.363], [9.838, 2.209, 2.582], [1.062, 2.054, 4.502], [2.479, 0.96, 2.382], [3.675, 9.16, 4.79], [7.489, 0.546, 3.441], [1.381, 4.623, 2.928], [2.043, 7.905, 10.12], [5.721, 4.087, 7.044], [9.428, 1.47, 10.486], [6.631, 0.546, 0.446], [8.884, 7.469, 4.573], [4.805, 8.978, 2.146], [6.476, 6.9, 3.134], [8.76, 10.235, 5.263], [7.349, 10.793, 9.011], [7.751, 5.55, 7.621], [1.268, 2.259, 0.164], [0.932, 5.943, 8.469], [2.821, 4.164, 8.99]], "Si": [[7.297, 10.601, 4.69], [5.3, 5.475, 10.829], [9.107, 8.177, 0.741], [9.277, 5.598, 8.234]], "Ta": [[1.925, 8.815, 5.697], [2.278, 0.73, 4.214], [2.204, 0.592, 0.462], [2.381, 5.946, 9.663], [2.627, 0.748, 7.779], [7.681, 1.485, 9.608], [5.066, 7.994, 4.021], [8.114, 6.1, 3.622], [5.594, 2.224, 0.65], [10.527, 2.091, 0.798]], "Zr": [[1.202, 4.124, 7.334], [7.9, 3.732, 6.475], [2.611, 5.352, 4.469], [3.192, 7.949, 1.273], [0.089, 8.229, 8.813], [5.98, 6.667, 7.437], [4.654, 3.105, 5.445], [6.015, 9.686, 0.708], [0.42, 9.531, 2.217]]}}, "structure_relaxed_by_dft": {"cubic_cell_side_angstrom": 11.042, "positions_angstrom": {"Hf": [[10.843, 3.592, 4.053], [3.582, 8.704, 8.906], [6.252, 9.955, 7.557], [4.737, 3.528, 8.682], [8.307, 4.8, 0.473], [7.75, 2.503, 3.445], [0.209, 5.744, 1.723], [9.291, 8.601, 6.192]], "O": [[6.659, 2.691, 5.122], [6.45, 0.063, 5.986], [4.776, 3.909, 11.012], [6.419, 9.296, 4.182], [5.769, 2.022, 9.505], [7.425, 3.01, 0.021], [5.597, 5.375, 9.216], [7.497, 5.191, 5.083], [1.893, 8.843, 7.646], [4.022, 1.163, 0.384], [3.54, 6.947, 3.057], [9.186, 6.603, 1.332], [2.134, 9.745, 1.063], [1.073, 7.596, 2.0], [2.07, 10.964, 6.162], [4.227, 10.394, 7.879], [5.165, 6.947, 5.624], [9.153, 3.027, 4.981], [3.989, 2.02, 7.478], [2.991, 4.221, 6.25], [1.387, 10.015, 3.913], [3.955, 1.357, 4.76], [4.394, 9.175, 10.73], [7.308, 8.32, 6.895], [9.805, 7.056, 7.731], [9.141, 5.456, 9.809], [0.124, 8.489, 5.442], [5.916, 2.504, 2.396], [9.527, 9.084, 2.005], [5.545, 8.268, 8.549], [7.553, 8.568, 0.343], [10.183, 8.309, 10.61], [0.201, 0.262, 1.169], [7.907, 4.331, 2.453], [4.243, 4.325, 3.997], [9.967, 4.323, 7.463], [1.333, 2.132, 7.718], [0.704, 4.64, 5.465], [3.619, 6.75, 8.333], [1.514, 5.523, 0.232], [8.014, 2.356, 8.048], [10.284, 4.035, 0.779], [6.623, 5.859, 0.53], [4.017, 6.414, 0.059], [10.215, 9.552, 7.843], [2.322, 7.005, 5.548], [2.24, 0.087, 9.567], [10.037, 5.335, 3.368], [9.822, 2.216, 2.577], [1.086, 2.054, 4.491], [2.502, 0.95, 2.383], [3.68, 9.166, 4.804], [7.476, 0.547, 3.425], [1.368, 4.611, 2.919], [2.045, 7.902, 10.116], [5.706, 4.109, 7.034], [9.422, 1.466, 10.462], [6.648, 0.551, 0.427], [8.87, 7.457, 4.57], [4.77, 8.949, 2.137], [6.459, 6.891, 3.121], [8.754, 10.227, 5.246], [7.345, 10.756, 8.991], [7.755, 5.529, 7.614], [1.283, 2.261, 0.182], [0.914, 5.929, 8.486], [2.821, 4.157, 8.988]], "Si": [[7.285, 10.587, 4.677], [5.305, 5.476, 10.82], [9.072, 8.166, 0.742], [9.279, 5.598, 8.225]], "Ta": [[1.922, 8.809, 5.685], [2.307, 0.723, 4.224], [2.212, 0.588, 0.476], [2.384, 5.932, 9.658], [2.63, 0.745, 7.775], [7.671, 1.462, 9.596], [5.049, 7.981, 4.002], [8.097, 6.085, 3.619], [5.593, 2.224, 0.645], [10.519, 2.087, 0.796]], "Zr": [[1.192, 4.119, 7.328], [7.896, 3.718, 6.47], [2.612, 5.348, 4.448], [3.147, 7.931, 1.254], [0.089, 8.224, 8.814], [5.977, 6.639, 7.412], [4.658, 3.109, 5.436], [5.992, 9.683, 0.713], [0.385, 9.522, 2.24]]}}, "run_times": ["melt and quench on the learned potential PET-MAD-S 1.6 (with VASP's single points, to correct its pressure), 6 runs (98 to 101 atoms): 6,723 to 8,337 s each on 4 vCPUs (AMD EPYC).", "r²SCAN+rVV10 relaxation in VASP, 6 runs (98 to 101 atoms): 375 to 1,309 s each on 16 vCPUs (AMD EPYC, Intel Xeon).", "r²SCAN response to a field in VASP, 4 runs (98 to 101 atoms): 1,952 to 2,870 s each on 16 vCPUs (AMD EPYC).", "r²SCAN+rVV10 force constants in VASP, 4 runs (98 to 101 atoms): 676 to 858 s each on 16 vCPUs (AMD EPYC, Intel Xeon).", "r²SCAN+rVV10 elastic constants in VASP, 6 runs (98 to 101 atoms): 1,033 to 1,793 s each on 16 vCPUs (AMD EPYC, Intel Xeon).", "HSE06 levels in VASP, 4 runs (98 to 101 atoms): 238 to 367 s each on 16 vCPUs (AMD EPYC, Intel Xeon).", "r²SCAN optical spectrum in VASP, 4 runs (98 to 101 atoms): 762 to 871 s each on 16 vCPUs (AMD EPYC)."]}